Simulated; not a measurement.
{"formula": "V2O3F", "space_group": "C2", "property": "effective masses", "method": {"name": "r²SCAN+U without spin–orbit coupling or phonons, as the bare bands' conductivity masses, averaged over each edge's carriers at 300 K", "program": "The DFT code and BoltzTraP2 26.3.1"}, "notes": ["A carrier's mass is the harmonic mean over directions.", "The distance to the next band is the least at one k-point, among the states within 0.1 eV of the edge.", "A density-of-states mass is that of one band with both spins which would hold as many carriers.", "The moments are held in their order, which a real crystal may have lost at 300 K. Another order, even of nearly the same energy, can halve or double a heavy mass.", "These masses can depend strongly on the U, and with the same U two codes differed by a quarter in one of our tests. Real carriers in such a crystal may hop as small polarons, which are left out.", "Coordinates of k are in the reciprocal axes of the conventional cell.", "The remaining notes are on the crystal's structure and ground state.", "In our tests on oxides, the gap in r²SCAN with a U missed measured ones by 0.5 eV on average, and was about as often too wide as too narrow.", "r²SCAN+U can choose the wrong magnetic order, or give one to a crystal that really has none."], "caution": "Some of these results are doubtful; see the notes after them.", "structure": {"cell": {"a": 8.655, "b": 6.742, "c": 6.953, "beta": 111.36}, "sites": [["V", "2a", 0, 0, 0], ["V", "2b", 0, 0.9524, 0.5], ["V", "4c", 0.1664, 0.4084, 0.6672], ["V", "4c", 0.1668, 0.4555, 0.1667], ["O", "2a", 0, 0.2595, 0], ["O", "4c", 0.0648, 0.4544, 0.371], ["O", "4c", 0.1017, 0.949, 0.295], ["O", "4c", 0.1642, 0.1484, 0.6661], ["O", "4c", 0.2309, 0.9543, 0.0376], ["F", "2a", 0, 0.6561, 0], ["F", "4c", 0.1685, 0.7511, 0.6662]], "relaxed_in": "r²SCAN+U (U = 1 eV on V)", "starting_structure": "a calculated one from the Materials Project"}, "values": {"electron_mass_mₑ": 4.3, "electron_masses_by_direction_mₑ": {"at 11° from [10−1]": 2.8, "along b": 4.5, "at 3° from [101]": 8.7}, "electron_density_of_states_mass_mₑ": 4.9, "effective_density_of_conduction_states_at_300_K_per_cm3": 2.7e+20, "conduction_bottom_at": "near k = (0.12, 0, −0.37)", "distance_to_the_next_conduction_band_of_its_spin_eV": 0.02, "distance_to_the_conduction_bottom_of_the_other_spin_eV": 1.17, "hole_mass_mₑ": 9.0, "hole_masses_by_direction_mₑ": {"along c": 4.9, "normal to the bc plane": 11, "along b": 25}, "hole_density_of_states_mass_mₑ": 9.9, "effective_density_of_valence_states_at_300_K_per_cm3": 7.8e+20, "valence_top_at": "zone-boundary point k = (0.5, 0.5, −0.5)", "distance_to_the_next_valence_band_of_its_spin_eV": 0.02, "distance_to_the_valence_top_of_the_other_spin_eV": 1.81}, "ground_state": {"method": "r²SCAN+U", "program": "dft", "energy_above_hull_meV_per_atom": 2, "magnetic_order": "ferromagnetic"}, "notes_on_the_results": {"notes": ["HSE06 puts the conduction bottom at zone-boundary point k = (0, 0, 0.5), so the electrons' masses may differ from these.", "HSE06 puts the valence top at zone-boundary point k = (0, 0, 0.5), so the holes' masses may differ from these.", "The gap of these bands, 0.70 eV, is well under HSE06's, 2.06, but HSE06 can overstate the gaps of such compounds, so either may be the nearer."], "on_the_method": {"known_error": "We have no test on magnets or on bands as narrow as its electrons' and holes', whose masses depend strongly on the functional and the U, and whose real carriers often hop as small polarons."}}, "run_times": {"this_property": ["r²SCAN+U single point with band energies, 6 runs (18 atoms, 243 k-points, spin-polarised): from 29 s (bands at 2 k-points) to 2.1 min (bands at 320 k-points) on 16 vCPUs (Intel Xeon), summing to 8.4 min.", "BoltzTraP2, band interpolation and Boltzmann transport (18 atoms, 10 bands, 617 irreducible k-points): 12 s on 4 vCPUs (AMD EPYC).", "Together these used 2.3 vCPU-hours."]}}